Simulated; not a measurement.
{"formula": "NaZnF3", "space_group": "Cmcm", "property": "orbital make-up of the electronic states", "method": {"name": "r²SCAN, with Löwdin's projections of the states", "program": "our DFT code", "known_error": "In our tests on 61 crystals, our DFT code and VASP agreed within 0.05 eV on a centre and 1 point on a share nine times in ten, but another choice of orbitals often changes a share by 10 to 60% of itself, and typically moves a centre by 0.1 eV, or by 0.3 for an early metal's d and 0.7 for a metal's p."}, "notes": ["Our DFT code projects the states on free atoms' orbitals, made orthogonal by Löwdin's method, and our own script averages over energy, so counts and shares are approximate.", "A shell's centre is the mean energy of the middle 80% of its filled states, over all its element's atoms, and its marks are the means around their 10% and 90% points. Its count includes its share of the bonds, so a formally empty shell has one too.", "What a shell has below the lowest energy that is counted, as in the 2s bands of N, O and F, is left out, so its count can be short.", "In our tests against measurement (in arXiv:1505.05245 and arXiv:2007.11150), r²SCAN put the d states of Zn and Cd 1.6 to 3.2 eV too high.", "Energies are from the valence-band top, and states are counted down to −12 eV, or −17 for Zn 3d. A shell may have gaps between its marks, so its centre is a mean and needn't be a level. Weight in a distant band can pull a mark far out, and the centre too.", "The shares of the highest filled and the lowest empty state are means over any states that are degenerate with them. Those within 0.3 eV can differ, since a flatter band nearby can outweigh that state.", "The remaining notes are on the crystal's structure and ground state.", "The gap of a halide in r²SCAN is typically 25 to 35% too narrow, by our tests."], "caution": "Some of these results are doubtful; see the notes after them.", "structure": {"cell": {"a": 3.034, "b": 10.03, "c": 7.408}, "sites": [["Na", "4c", 0, 0.2541, 0.25], ["Zn", "4a", 0, 0, 0], ["F", "4c", 0, 0.9229, 0.25], ["F", "8f", 0, 0.3697, 0.5598]], "relaxed_in": "r²SCAN", "starting_structure": "a calculated one from the Materials Cloud three-dimensional crystals database, as copied in the data set Massive Atomic Diversity"}, "values": {"filled_shells": {"Zn 3d": {"electrons_per_atom": 10.0, "centre_eV": -2.95, "lower_mark_eV": -4.4, "upper_mark_eV": -0.7}, "F 2p": {"electrons_per_atom": 5.8, "centre_eV": -2.49, "lower_mark_eV": -4.4, "upper_mark_eV": -0.8}}, "shares_within_0.3_eV_of_the_valence_band_top_percent": {"F 2p": 59, "Zn 3d": 40, "the rest": 1}, "shares_within_0.3_eV_of_the_conduction_band_bottom_percent": {"F 2p": 5, "the rest": 94}, "shares_of_the_highest_filled_state_percent": {"F 2p": 59, "Zn 3d": 41, "the rest": 1}, "shares_of_the_lowest_empty_state_percent": {"F 2p": 4, "the rest": 96}}, "ground_state": {"method": "r²SCAN", "program": "our DFT code", "energy_above_hull_meV_per_atom": 13, "magnetic_order": "none"}, "notes_on_the_results": {"notes": ["The rest of the states lies in shells that aren't named, such as most elements' outer s, or in no orbital, as between the atoms. At the conduction-band bottom it is so large that the named shells are a poor description. Most metals' empty p shells aren't projected on, so their neighbours' counts and shares take in part of that weight.", "The remaining notes are on the crystal's structure and ground state.", "The crystal lies 13 meV per atom above another structure of this formula, a measured one (COD 1546378) in space group Pnma."]}, "run_times": {"this_property": ["Our DFT code, r²SCAN single point with density of states (10 atoms, 324 k-points, 2,888-point k-mesh for the density of states): 16 s on 16 vCPUs (AMD EPYC)."]}}